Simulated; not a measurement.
{"formula": "Fe3Al2Si", "space_group": "P-3m1", "property": "altermagnetism and spin splitting", "method": {"name": "r²SCAN", "program": "dft", "known_error": "Its classing of a given order agreed with a second analysis for all 137 antiferromagnets in our tests, so it is as sure as the calculated order and structure."}, "notes": ["The remaining notes are on the crystal's structure and ground state.", "r²SCAN puts the magnetic metals Cr, Fe and Co too low in energy beside many of their compounds, so one that has been made can seem unstable, most of all where that element is among its competing phases.", "r²SCAN can give a metal moments that are too large, or that the real one lacks, and can choose the wrong order."], "caution": "The crystal's structure or ground state is in some doubt; see the notes after the results.", "values": {"is_altermagnet": false, "largest_spin_moment_within_a_sphere_μB": 1.12}, "structure": {"cell": {"a": 3.974, "c": 4.907}, "sites": [["Fe", "1a", 0, 0, 0], ["Fe", "2d", "1/3", "2/3", 0.3474], ["Al", "2d", "1/3", "2/3", 0.8432], ["Si", "1b", 0, 0, 0.5]], "relaxed_in": "r²SCAN", "starting_structure": "a calculated one from the Alexandria database"}, "ground_state": {"method": "r²SCAN", "program": "dft", "energy_above_hull_meV_per_atom": 66, "magnetic_order": "antiferromagnetic", "kind_of_order_is_decided_in_this_method": false}, "notes_on_the_results": {"notes": ["In the calculated order, spins are opposed in 2/3 of the Fe2–Fe2 pairs at 2.74 Å and in 2/3 of the Fe1–Fe2 pairs at 2.86 Å. An element's sites are numbered as they come in the structure. The real crystal's pattern can be another.", "It isn't an altermagnet, since a translation takes one spin's atoms to the other's, which makes the two spins' bands the same at every k-point. None of the orders that were searched is one.", "The remaining notes are on the crystal's structure and ground state.", "The magnetic order is undecided, since the lowest states are too close to rank with confidence.", "In its magnetic order, a distortion strains the crystal by up to 1.7% and shifts atoms by up to 0.05 Å, which is averaged out in the structure that is given."]}}